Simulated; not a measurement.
{"subject": "InP with Y on 3.12% of the In sites (6.1×10²⁰ cm⁻³)", "series": ["Dopants on 3.12% of the In sites of InP (6.1×10²⁰ cm⁻³)", "Y on In in InP"], "host": {"name": "InP", "space_group": "F-43m", "conventional_vectors_ang": {"a": [5.886, 0.0, 0.0], "b": [0.0, 5.886, 0.0], "c": [0.0, 0.0, 5.886]}, "about": "Its lattice was relaxed beforehand in our DFT code, with r²SCAN+rVV10.", "conduction_edge_at": "Γ", "valence_edge_at": "Γ"}, "cell": {"about": "One neutral dopant in a periodic cell with the undoped lattice, so the dopants form an ordered array, all of them substitutional, with no pairs, clusters or compensating defects. It doesn't show whether so much can be dissolved, or how much of it would be active in a real sample. In particular, one neutral dopant can't form a negative DX centre by taking another's electron.", "formula": "In31P32Y", "nearest_dopants_apart_ang": 11.8, "vectors_ang": [[11.771, 0.0, 0.0], [0.0, 11.771, 0.0], [0.0, 0.0, 11.771]]}, "structure": {"method": "r²SCAN in VASP 6.6.1 (our patched build), on a k-mesh of 3×3×3, through Γ, with our own optimiser. PBEsol first relaxed 6 starts with no symmetry in a cell of 64 atoms: the dopant on its site, with its neighbours moved out or in, with a bond broken in either of two ways, and shaken. r²SCAN then relaxed the lowest few there, each with the symmetry that it nearly had, and the best once more with no symmetry and a bond stretched. A form with less symmetry is taken only if it's lower by about 0.03 eV. In r²SCAN, a dopant whose valence differs from the replaced atom's began with a moment, and unless one is given lost it, or was lower without it. A hybrid's own relaxation, which wasn't run, might trap a carrier that this leaves free.", "site": "In site, beside 4 P", "point_group": "-43m", "keeps_the_site's_symmetry": true, "dopant's_move_ang": 0.0, "bonds_ang": ["P 2.671", "P 2.671", "P 2.671", "P 2.671"], "the_replaced_atom's_bonds_ang": ["P 2.549", "P 2.549", "P 2.549", "P 2.549"], "atoms_near_the_dopant_ang": ["Y 0.000 0.000 0.000", "P 1.542 1.542 1.542", "P 1.542 -1.542 -1.542", "P -1.542 1.542 -1.542", "P -1.542 -1.542 1.542", "In 0.005 2.969 2.969", "In -0.005 2.969 -2.969", "In -0.005 -2.969 2.969", "In 0.005 -2.969 -2.969", "In 2.969 0.005 2.969", "In 2.969 -0.005 -2.969", "In 2.969 2.969 0.005", "In 2.969 -2.969 -0.005", "In -2.969 -0.005 2.969", "In -2.969 0.005 -2.969", "In -2.969 2.969 -0.005", "In -2.969 -2.969 0.005"]}, "lattice_strain": {"method": "r²SCAN in VASP 6.6.1 (our patched build): the doped cell's stress, less the undoped cell's and corrected for the plane waves' cutoff and the forces left on its atoms, over the host's stiffness. This is the strain that would free the cell, to first order, averaged over the dopant's orientations. It includes the free carriers' own effect. The bands below are at the undoped lattice, and the gap's further change is the undoped host's under this strain, in r²SCAN.", "known_error": "Against measured lattices, for 17 dopants in Si, Ge, diamond, GaAs, GaSb and two oxides, the median error in the strain over the dopants' density was 0.25 Å³, or 9%, with every sign right, which passed our check. In those oxides, Nb's in SrTiO₃ was 1% too large, and Sn's in In₂O₃ 37% too small. It has no layered host.", "mean_linear_strain_percent": 0.225, "linear_strain_over_the_dopants'_density_ang3": 3.66, "gap's_further_change_eV": -0.039}, "bands": {"method": "Each method is a self-consistent run in VASP 6.6.1 (our patched build) on the structure above, with a Gaussian smearing of 0.08 eV and no spin–orbit coupling. Our own script unfolds its orbitals by projecting them on the host's Bloch states. A doped cell's band edge is where most of the weight of the host's edge state has gone, so the dopant's own states may lie in the gap beyond it. Where the dopant splits degenerate states, an edge or valley is the mean of those that fold onto one k-point of the cell. Changes are from the same cell with no dopant, and an edge's own shift is against the mean potential at the cores of the host's atoms beyond the dopant's neighbours. A share on an atom is that of the weight within all the atoms' spheres. Carriers count as free where over half of their orbital (or 35%, if that gives a whole number of them) lies on the host's few states nearest the edge, or nearly all on its nearest dozen, and the edge itself holds some. Two filled orbitals that share one such state evenly count as one. The plane waves reach 330 eV, with the PAW files In_d_GW, P_GW and Y_sv. The array folds host states near the conduction edge onto each other, and the dopant's self-consistent potential mixes them. The scattering potential is the root-mean-square matrix element between those that first become nearly level, about 0.90 eV from the edge and 0.93 Å⁻¹ apart, times the cell's volume. Where a second band is nearly level at the same wavevector, the mean includes the element with it too, which may be zero by symmetry. In the Born approximation the rate of scattering between them goes as its square. It isn't a mobility, and says nothing of scattering between other states. It's left out where the dopant mixes them strongly with further levels. Levels are from the doped cell's valence edge, and their ranges are over the k-points that were run. The dopant's own are the states with over a quarter of their weight on it, within the energies that were looked at.", "known_error": "For 11 isovalent dopants in tetrahedral hosts and In₂O₃, HSE06's change of gap, with the lattice free, always had the measured sign, and a median error of 0.02 eV, or 18% (15 to 34% in the meta-GGAs). It missed our check on the differences between one host's dopants. In our tests on F in ZnO and Al in Si, a cutoff of 620 eV with finer grids moved the meta-GGAs' change of gap, Fermi level and mass by at most 1%. For Al in 54 atoms of Si, a finer k-mesh moved HSE06's by 3%, 1% and under 1%. The array's shape matters. For 147 dopants in two shapes of cell, scaled to one concentration, r²SCAN's change of gap differed by a median of 0.012 eV (28% of it), and for one in ten by over 0.04 eV, or more than its own size. ", "HSE06, a screened hybrid": {"k_mesh": "2×2×2, shifted off Γ", "spin": "It was run without spin.", "outcome": "It gives no free carriers.", "undoped_gap_eV": 1.393, "gap_change_eV": 0.117, "conduction_edge": {"shift_eV": 0.055, "weight_kept_percent": 95, "on_the_dopant_percent": 0.3}, "valence_edge": {"shift_eV": -0.062, "weight_kept_percent": 97, "on_the_dopant_percent": 1.9}, "gap_between_the_cell's_filled_and_empty_bands_at_the_k_points_run_eV": 1.51, "conduction_band_at_the_level_that_one_electron_for_each_dopant_would_reach": {"slope_over_the_undoped_band's": 0.93, "at_each_pair_of_k_points": [0.91, 0.9, 0.91, 0.98], "with_only_the_seven_nearest_put_down_to_the_array": 0.93, "with_the_array's_own_slowing": 0.87, "weight_kept_percent": 91, "on_the_dopant_percent": 2.8, "mostly_in_its_shell": "d", "on_the_replaced_atom_when_undoped_percent": 1.8}, "scattering_potential_for_electrons_eV_ang3": 88.0, "dopant's_own_levels": [{"shell": "d", "lies": "in the conduction band", "filled_percent": 0, "on_the_dopant_percent": 31}], "energies_looked_at_eV": [-1.1, 3.9]}, "r²SCAN, a meta-GGA": {"k_mesh": "6×6×6, shifted off Γ", "spin": "It was run without spin.", "outcome": "It gives no free carriers.", "gap_change_eV": 0.115, "conduction_edge": {"shift_eV": 0.054, "weight_kept_percent": 95, "on_the_dopant_percent": 0.2}, "valence_edge": {"shift_eV": -0.061, "weight_kept_percent": 97, "on_the_dopant_percent": 2.0}, "gap_between_the_cell's_filled_and_empty_bands_at_the_k_points_run_eV": 1.19, "conduction_band_at_the_level_that_one_electron_for_each_dopant_would_reach": {"slope_over_the_undoped_band's": 0.93, "at_each_pair_of_k_points": [0.9, 0.9, 0.9, 0.98], "with_only_the_seven_nearest_put_down_to_the_array": 0.93, "with_the_array's_own_slowing": 0.87, "weight_kept_percent": 91, "on_the_dopant_percent": 2.8, "mostly_in_its_shell": "d", "on_the_replaced_atom_when_undoped_percent": 1.9}, "scattering_potential_for_electrons_eV_ang3": 86.0, "dopant's_own_levels": [{"shell": "d", "lies": "in the conduction band", "mean_eV": 2.46, "range_eV": [2.3, 2.7], "filled_percent": 0, "on_the_dopant_percent": 33}], "energies_looked_at_eV": [-1.0, 3.0]}, "TASK, a meta-GGA made for band gaps": {"k_mesh": "6×6×6, shifted off Γ", "spin": "It was run without spin.", "outcome": "It gives no free carriers.", "gap_change_eV": 0.108, "conduction_edge": {"shift_eV": 0.046, "weight_kept_percent": 93, "on_the_dopant_percent": 0.1}, "valence_edge": {"shift_eV": -0.061, "weight_kept_percent": 97, "on_the_dopant_percent": 1.8}, "gap_between_the_cell's_filled_and_empty_bands_at_the_k_points_run_eV": 1.922, "conduction_band_at_the_level_that_one_electron_for_each_dopant_would_reach": {"slope_over_the_undoped_band's": 0.99, "at_each_pair_of_k_points": [0.96, 1.07, 0.92, 0.99], "with_only_the_seven_nearest_put_down_to_the_array": 0.98, "with_the_array's_own_slowing": 0.94, "weight_kept_percent": 92, "on_the_dopant_percent": 2.1, "mostly_in_its_shell": "d", "on_the_replaced_atom_when_undoped_percent": 1.7}, "scattering_potential_for_electrons_eV_ang3": 92.0, "dopant's_own_levels": [{"shell": "d", "lies": "in the conduction band", "mean_eV": 3.01, "range_eV": [2.89, 3.18], "filled_percent": 0, "on_the_dopant_percent": 32}], "energies_looked_at_eV": [-1.1, 3.6]}, "LAK, a meta-GGA made for gaps and bonding": {"k_mesh": "6×6×6, shifted off Γ", "spin": "It was run without spin.", "outcome": "It gives no free carriers.", "gap_change_eV": 0.106, "conduction_edge": {"shift_eV": 0.048, "weight_kept_percent": 95, "on_the_dopant_percent": 0.2}, "valence_edge": {"shift_eV": -0.058, "weight_kept_percent": 97, "on_the_dopant_percent": 1.9}, "gap_between_the_cell's_filled_and_empty_bands_at_the_k_points_run_eV": 1.705, "conduction_band_at_the_level_that_one_electron_for_each_dopant_would_reach": {"slope_over_the_undoped_band's": 0.91, "at_each_pair_of_k_points": [0.85, 0.95, 0.85, 0.95], "with_only_the_seven_nearest_put_down_to_the_array": 0.91, "with_the_array's_own_slowing": 0.84, "weight_kept_percent": 87, "on_the_dopant_percent": 6.3, "mostly_in_its_shell": "d", "on_the_replaced_atom_when_undoped_percent": 1.9}, "scattering_potential_for_electrons_eV_ang3": 80.0, "dopant's_own_levels": [{"shell": "d", "lies": "in the conduction band", "mean_eV": 2.77, "range_eV": [2.6, 3.0], "filled_percent": 0, "on_the_dopant_percent": 36}], "energies_looked_at_eV": [-1.2, 3.4]}}, "run_times": ["PBEsol relaxation of a doped cell in VASP, 6 runs (64 atoms): 185 to 484 s each on 8 vCPUs (AMD EPYC).", "r²SCAN relaxation of a doped cell in VASP (64 atoms): 609 s on 16 vCPUs (AMD EPYC).", "r²SCAN relaxation of a doped cell in VASP (64 atoms): 1,805 s on 32 vCPUs (AMD EPYC).", "r²SCAN stress of the doped cell in VASP (64 atoms): 645 s on 32 vCPUs (AMD EPYC).", "r²SCAN stress of the undoped cell in VASP (64 atoms): 1,333 s on 32 vCPUs (AMD EPYC).", "r²SCAN bands of the doped cell in VASP (64 atoms): 1,100 s on 32 vCPUs (AMD EPYC).", "r²SCAN bands of the undoped cell in VASP (64 atoms): 1,110 s on 32 vCPUs (AMD EPYC).", "TASK bands of the doped cell in VASP (64 atoms): 1,102 s on 32 vCPUs (AMD EPYC).", "TASK bands of the undoped cell in VASP (64 atoms): 1,050 s on 32 vCPUs (AMD EPYC).", "LAK bands of the doped cell in VASP (64 atoms): 1,004 s on 32 vCPUs (AMD EPYC).", "LAK bands of the undoped cell in VASP (64 atoms): 1,338 s on 32 vCPUs (AMD EPYC).", "HSE06 bands of the doped cell in VASP (64 atoms): 7,070 s on 32 vCPUs (AMD EPYC).", "HSE06 bands of the undoped cell in VASP (64 atoms): 7,605 s on 32 vCPUs (AMD EPYC)."]}